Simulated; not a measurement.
{"material": "amorphous SiO₂/largely crystalline HfO₂ with an oxide layer of 75% Ag and 25% Sr", "family": "dipole layers between amorphous silica and largely crystalline hafnia", "design": {"dopant": "Ag", "codopant": "Sr", "share": 25}, "added_cations_1e14_per_cm2": {"Ag": 5.44, "Sr": 1.81}, "method": "Learned potentials made this structure. NEP89 quenched the two films, and PET-MAD relaxed them, and then, with every mass set to 25 u, melted the middle of the stack at 5000 K, held it at 3200 K for 4.5 ps, cooled it to 1400 K in 9 ps and then to 100 K, and relaxed it. r²SCAN at 500 eV (PAW, Γ point, dipole correction) then relaxed it for up to 12 steps, towards 0.12 eV/Å. Atoms tagged 0 stayed where the potentials put them, and those tagged 2 moved as one body. The undoped stacks' and crystalline oxides' values were calculated beforehand in the DFT code, with the same PAW files. A threshold shift is the vacuum step of a blank, which is the same stack with a layer of HfO₂, less this stack's.", "check_against_measurements": "This method missed its check: for six elements, differences between mean shifts were 0.32 V off, where 0.25 was allowed and predicting no change gives 0.44. That supports a large change's direction, and not its size. The other quantities are unchecked. No measured shift was compared for Ag. Measured with Sr alone, in other stacks: the most negative of five caps of unknown dose (Kirsch et al., Applied Physics Letters, 2008), whose shifts were 0.25 to 0.6 V in size (Sivasubramani et al., VLSI Symposium 2007).", "limits": "There is no silicon channel, gate metal or fixed charge, and the layer was put at the interface by hand. The potentials have no explicit long-range electrostatics. PET-MAD's energies favour large dipoles more than r²SCAN's do, so it probably exaggerates differences between layers. The slab's free faces can set its gap. The melt's height is fixed by an assumed volume for each oxide, which the added thickness mostly repeats.", "note": "This is one small glass. Its step scatters from glass to glass by 0.6 to 1.2 V, depending on the layer, so only the mean of many is a prediction. A state's shares are as the DFT code divides it among the atoms, and another division would give other shares.", "zero_of_the_shifts": "The blank only adds HfO₂ to HfO₂, which should shift nothing, yet its vacuum step lies 0.26 ± 0.05 V from that of the stack with no layer, for an unknown cause. So the zero of these shifts is unsure by about that much, and those from the blank were mostly more negative than the measured ones.", "threshold_shift_of_all_cells_V": {"mean": -1.051, "standard_error": 0.075, "cells": 123, "mean_from_the_stack_with_no_layer": -0.787}, "r2SCAN": {"vacuum_step_hafnia_less_silica_eV": -0.564, "slab_gap_eV": 2.611, "highest_filled_state_shares": {"Si": 0.01, "O": 0.46, "Hf": 0.02, "Ag": 0.51, "Sr": 0.0}, "lowest_empty_state_shares": {"Si": 0.04, "O": 0.4, "Hf": 0.03, "Ag": 0.52, "Sr": 0.01}, "threshold_shift_V": -0.832, "largest_force_left_eV_per_angstrom": 0.107, "dopants": {"Ag": {"effective_coordination_number": 3.23, "oxygen_bond_angstrom": 2.303, "share_of_its_oxygens_on_Si": 0.69, "share_of_its_oxygens_on_Hf": 0.5}, "Sr": {"effective_coordination_number": 4.61, "oxygen_bond_angstrom": 2.53, "share_of_its_oxygens_on_Si": 0.78, "share_of_its_oxygens_on_Hf": 0.33}}, "Si_O_Si_bridges": 41, "oxygens_on_one_Si": 13, "O_O_bonds": 0}, "structure_from_the_learned_potentials": {"cell_angstrom": [10.5, 10.5, 29.0], "elements": "Si O O Si O O O O O O O O O O Si O O O O Si O Si O Si O O O Si O O Si O Si Si O O O O O Si O O Si Si Si Si Si O O O O O O Si Si O O O Si Si Si Si O O O O O O Si Si O O O O Hf O O Hf Hf O O Hf O O O O O Hf Hf O O Hf Hf O O Hf O O O O O Hf O O O Hf Hf Hf O O Hf O O O Hf O O O O O O O O Hf O Hf Hf Hf Hf O O O O O O O O Hf Hf Hf Hf O O O O O Ag Ag O O Sr Ag O Ag Ag Sr Ag", "tags": "1001111100110100100000001010110110011001000101000001100100111100111110012212212222211111122211212111212122211212122211221122112121112212122211111111111111111", "positions_angstrom": [[5.6, 4.879, 9.887], [6.033, 1.217, 6.441], [3.886, 8.082, 8.756], [6.064, 4.458, 15.991], [1.54, 0.592, 11.707], [0.252, 4.67, 13.77], [10.089, 0.63, 9.881], [7.196, 1.464, 10.84], [4.447, 2.524, 8.167], [1.002, 2.716, 5.404], [9.726, 1.717, 12.404], [9.884, 9.657, 11.931], [8.086, 0.843, 8.126], [1.472, 7.651, 9.902], [3.244, 1.565, 8.697], [6.092, 9.52, 7.973], [4.865, 3.313, 16.16], [9.304, 9.105, 8.175], [6.905, 5.936, 6.169], [1.547, 9.244, 6.008], [5.449, 5.414, 8.42], [9.769, 4.477, 8.636], [0.288, 3.91, 7.536], [2.596, 6.413, 6.13], [6.694, 9.994, 12.53], [10.462, 9.365, 5.728], [7.9, 9.609, 10.175], [6.982, 0.121, 7.143], [3.93, 1.484, 12.484], [7.817, 3.799, 12.024], [2.14, 1.703, 6.018], [1.858, 3.141, 12.258], [7.765, 3.015, 10.642], [4.805, 9.402, 8.944], [7.857, 9.764, 6.074], [8.964, 3.357, 9.543], [1.765, 5.702, 11.74], [8.753, 5.523, 7.946], [1.642, 5.239, 5.532], [2.574, 1.837, 11.675], [5.622, 3.816, 6.268], [9.032, 7.354, 6.112], [8.516, 5.862, 6.382], [6.758, 10.394, 10.988], [4.952, 2.414, 6.616], [9.941, 8.327, 12.773], [9.152, 8.893, 6.54], [4.192, 6.049, 6.111], [2.104, 0.169, 5.466], [2.278, 7.878, 5.426], [9.487, 4.816, 5.521], [2.908, 2.138, 10.131], [10.043, 7.047, 11.732], [5.515, 5.344, 6.784], [2.284, 7.912, 8.508], [5.333, 9.817, 10.422], [2.138, 6.531, 7.686], [2.01, 1.713, 7.655], [8.908, 10.335, 9.133], [0.723, 6.451, 10.74], [1.616, 4.584, 12.924], [10.403, 0.62, 11.505], [3.814, 0.082, 8.534], [1.738, 9.137, 7.611], [0.097, 5.369, 9.729], [0.675, 8.381, 13.773], [6.445, 3.575, 9.813], [7.792, 0.043, 14.747], [7.246, 9.291, 13.885], [0.465, 4.179, 5.946], [3.65, 2.209, 5.669], [5.051, 5.633, 11.098], [7.444, 10.062, 23.53], [2.196, 3.051, 23.547], [1.172, 8.348, 15.727], [2.196, 10.056, 23.535], [4.64, 6.548, 23.596], [1.995, 8.24, 19.478], [6.069, 3.052, 22.056], [9.884, 3.055, 23.593], [7.444, 3.059, 23.523], [0.824, 10.057, 22.063], [9.885, 6.558, 23.587], [0.0, 3.53, 16.202], [2.663, 6.766, 16.046], [0.999, 8.579, 17.808], [1.616, 4.712, 17.77], [5.131, 2.707, 18.13], [7.283, 4.875, 19.43], [2.196, 6.558, 23.546], [4.64, 3.046, 23.591], [0.826, 3.058, 22.072], [2.495, 5.04, 19.509], [6.454, 3.036, 19.834], [10.209, 4.806, 21.778], [4.514, 7.611, 15.73], [2.232, 8.304, 21.584], [1.044, 10.186, 19.877], [6.164, 9.972, 19.956], [3.561, 9.465, 19.407], [7.481, 8.306, 21.578], [10.456, 3.335, 18.177], [10.207, 8.308, 21.772], [1.063, 6.476, 19.998], [2.235, 4.809, 21.59], [8.739, 8.307, 23.16], [3.488, 1.299, 23.169], [7.585, 0.868, 19.373], [3.546, 6.804, 19.27], [7.482, 4.814, 21.574], [2.449, 1.432, 19.416], [4.639, 10.049, 23.594], [9.25, 1.734, 18.576], [9.885, 10.057, 23.586], [8.735, 1.306, 23.158], [7.479, 1.307, 21.572], [3.855, 1.22, 18.036], [9.07, 4.656, 18.794], [10.208, 1.31, 21.774], [4.952, 1.3, 21.772], [1.181, 1.511, 17.91], [6.288, 4.611, 17.64], [4.958, 4.803, 21.781], [3.488, 8.298, 23.169], [3.674, 3.336, 19.433], [5.165, 8.295, 19.333], [8.736, 4.806, 23.161], [1.238, 5.151, 15.735], [6.07, 10.052, 22.061], [1.139, 3.138, 19.932], [6.535, 1.33, 17.783], [0.041, 6.662, 15.765], [2.232, 1.311, 21.584], [4.956, 8.3, 21.778], [5.383, 8.219, 17.376], [7.446, 6.558, 23.54], [8.444, 8.159, 13.508], [0.826, 6.557, 22.069], [6.075, 6.553, 22.066], [3.491, 4.8, 23.174], [10.413, 10.379, 18.038], [8.62, 9.77, 18.704], [6.263, 6.572, 19.906], [5.439, 5.817, 15.358], [7.304, 3.949, 15.135], [0.039, 10.115, 16.054], [4.284, 2.511, 14.304], [4.724, 5.26, 13.184], [2.672, 4.771, 14.159], [6.004, 8.503, 14.576], [8.522, 5.44, 13.632], [7.485, 9.64, 16.768], [3.153, 9.113, 15.351], [3.496, 10.36, 13.755], [7.014, 2.156, 13.545], [9.805, 1.621, 14.773], [4.797, 0.201, 16.25]]}, "structure_after_r2SCAN": {"cell_angstrom": [10.5, 10.5, 29.0], "elements": "Si O O Si O O O O O O O O O O Si O O O O Si O Si O Si O O O Si O O Si O Si Si O O O O O Si O O Si Si Si Si Si O O O O O O Si Si O O O Si Si Si Si O O O O O O Si Si O O O O Hf O O Hf Hf O O Hf O O O O O Hf Hf O O Hf Hf O O Hf O O O O O Hf O O O Hf Hf Hf O O Hf O O O Hf O O O O O O O O Hf O Hf Hf Hf Hf O O O O O O O O Hf Hf Hf Hf O O O O O Ag Ag O O Sr Ag O Ag Ag Sr Ag", "tags": "1001111100110100100000001010110110011001000101000001100100111100111110012212212222211111122211212111212122211212122211221122112121112212122211111111111111111", "positions_angstrom": [[5.519, 4.7, 9.818], [6.033, 1.217, 6.441], [3.886, 8.082, 8.756], [6.696, 4.162, 15.931], [1.5, 0.55, 11.726], [0.545, 4.792, 13.792], [9.984, 0.662, 10.009], [7.191, 1.411, 10.804], [4.447, 2.524, 8.167], [1.002, 2.716, 5.404], [9.614, 1.351, 12.718], [10.056, 9.41, 11.799], [8.086, 0.843, 8.126], [1.492, 7.623, 9.9], [3.244, 1.565, 8.697], [6.092, 9.52, 7.973], [5.478, 3.062, 16.144], [9.304, 9.105, 8.175], [6.905, 5.936, 6.169], [1.547, 9.244, 6.008], [5.449, 5.414, 8.42], [9.769, 4.477, 8.636], [0.288, 3.91, 7.536], [2.596, 6.413, 6.13], [6.897, 9.982, 12.558], [10.462, 9.365, 5.728], [7.897, 9.546, 10.152], [6.982, 0.121, 7.143], [3.856, 1.465, 12.566], [7.863, 3.771, 11.868], [2.14, 1.703, 6.018], [1.721, 3.087, 12.134], [7.76, 2.956, 10.514], [4.805, 9.402, 8.944], [7.857, 9.764, 6.074], [8.978, 3.303, 9.459], [1.955, 5.631, 11.643], [8.753, 5.523, 7.946], [1.642, 5.239, 5.532], [2.535, 1.781, 11.7], [5.622, 3.816, 6.268], [9.032, 7.354, 6.112], [8.516, 5.862, 6.382], [6.787, 10.331, 10.994], [4.952, 2.414, 6.616], [10.138, 8.16, 12.755], [9.152, 8.893, 6.54], [4.192, 6.049, 6.111], [2.104, 0.169, 5.466], [2.278, 7.878, 5.426], [9.487, 4.816, 5.521], [2.955, 2.058, 10.163], [10.169, 6.855, 11.749], [5.515, 5.344, 6.784], [2.284, 7.912, 8.508], [5.347, 9.772, 10.447], [2.138, 6.531, 7.686], [2.01, 1.713, 7.655], [8.902, 10.33, 9.151], [0.842, 6.356, 10.716], [1.814, 4.524, 12.844], [10.369, 0.482, 11.628], [3.814, 0.082, 8.534], [1.738, 9.137, 7.611], [0.146, 5.307, 9.719], [0.88, 8.179, 13.74], [6.465, 3.472, 9.647], [7.736, -0.456, 14.984], [7.355, 9.007, 13.806], [0.465, 4.179, 5.946], [3.65, 2.209, 5.669], [4.906, 5.275, 11.093], [8.299, 9.75, 23.428], [3.051, 2.739, 23.445], [1.653, 8.134, 15.629], [3.051, 9.743, 23.433], [5.494, 6.236, 23.494], [2.793, 7.94, 19.37], [6.923, 2.739, 21.953], [10.738, 2.743, 23.491], [8.298, 2.746, 23.421], [1.678, 9.744, 21.961], [10.74, 6.246, 23.485], [0.597, 3.225, 16.139], [3.188, 6.445, 15.825], [1.845, 8.389, 17.683], [2.338, 4.412, 17.652], [5.94, 2.38, 18.049], [8.079, 4.566, 19.339], [3.051, 6.246, 23.443], [5.494, 2.734, 23.489], [1.68, 2.745, 21.97], [3.276, 4.721, 19.383], [7.266, 2.721, 19.743], [11.064, 4.494, 21.676], [4.978, 7.328, 15.631], [3.087, 7.991, 21.481], [1.865, 9.877, 19.804], [6.972, 9.659, 19.825], [4.368, 9.145, 19.35], [8.335, 7.993, 21.476], [11.258, 3.021, 18.108], [11.062, 7.995, 21.67], [1.882, 6.17, 19.887], [3.09, 4.496, 21.488], [9.593, 7.994, 23.058], [4.343, 0.986, 23.066], [8.375, 0.57, 19.282], [4.335, 6.482, 19.098], [8.337, 4.501, 21.472], [3.288, 1.105, 19.31], [5.494, 9.736, 23.492], [10.042, 1.418, 18.443], [10.74, 9.744, 23.484], [9.59, 0.994, 23.055], [8.334, 0.994, 21.47], [4.713, 0.858, 17.952], [9.868, 4.322, 18.754], [11.062, 0.997, 21.671], [5.807, 0.987, 21.67], [2.01, 1.208, 17.82], [7.064, 4.307, 17.541], [5.812, 4.49, 21.678], [4.343, 7.986, 23.067], [4.475, 3.016, 19.319], [5.956, 7.98, 19.192], [9.59, 4.494, 23.058], [1.694, 4.94, 15.676], [6.924, 9.74, 21.959], [1.961, 2.836, 19.839], [7.418, 1.084, 17.646], [0.565, 6.487, 15.951], [3.087, 0.998, 21.482], [5.811, 7.988, 21.676], [6.035, 7.927, 17.201], [8.3, 6.245, 23.437], [8.644, 8.002, 13.47], [1.681, 6.244, 21.966], [6.929, 6.24, 21.964], [4.346, 4.487, 23.072], [11.193, 10.116, 18.003], [9.444, 9.461, 18.725], [7.081, 6.28, 19.787], [6.099, 5.525, 15.273], [7.894, 3.545, 15.057], [0.491, 9.845, 16.034], [4.502, 2.44, 14.361], [5.204, 5.054, 13.222], [2.992, 4.493, 13.972], [6.119, 8.024, 14.123], [8.747, 5.272, 13.493], [8.265, 8.935, 16.9], [3.63, 8.846, 15.277], [3.751, 10.304, 13.849], [7.165, 2.022, 13.368], [9.647, 1.422, 15.167], [5.64, 0.023, 16.014]]}, "run_times": ["melt and quench of 2 cells with the learned potential PET-MAD, 64 runs (157 atoms): 2,708 to 5,599 s each on 4 vCPUs (AMD EPYC, Intel Xeon).", "r²SCAN relaxation, 125 runs (157 atoms): 108 to 845 s each on 16 vCPUs (AMD EPYC, Intel Xeon).", "HSE06 single point, 4 runs (157 atoms): 424 to 968 s each on 16 vCPUs (AMD EPYC, Intel Xeon)."]}